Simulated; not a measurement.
{"title": "2 As (top layer) → As₂(g) + a dimer vacancy, at the two atoms of one dimer (bare As and bare As) on GaAs(001)-β2(2×4), strained by +3.0% in its plane", "sort": "desorption of a group V dimer", "process": "epitaxy on GaAs from the vapour, or its doping, pretreatment or contamination", "equation": "2 As (top layer) → As₂(g) + a dimer vacancy", "surface": "GaAs(001)-β2(2×4), strained by +3.0% in its plane: two As dimers on top and one in a trench. It is clean. The site is the two atoms of one dimer (As and As), which are bare. That dimer is a top one.", "series": [{"series": "desorption of a group V dimer, as the strain changes (reaction: 2 As (top layer) → As₂(g) + a dimer vacancy; crystal: GaAs; face: (001)-β2(2×4); cover of the other sites: none; at the two atoms of one dimer (bare As and bare As))", "what_changes": "the strain", "here": "strained by +3.0% in its plane"}, {"series": "desorption of a group V dimer, as the face changes (reaction: 2 As (top layer) → As₂(g) + a dimer vacancy; crystal: GaAs; cover of the other sites: none; strain: strained by +3.0% in its plane; at the two atoms of one dimer (bare As and bare As))", "what_changes": "the face", "here": "(001)-β2(2×4)"}], "method": {"slab": "The slab has 7 atomic layers, and was built, before its strain, at the bulk's r²SCAN+rVV10 lattice constants. Its lowest two layers are held, as is the underside's ending of H on three dangling bonds in four. The top's reconstruction and cover were chosen, and weren't tested against others. For this record DFT relaxed all but the 56 held atoms of the slab's 124 (Ga₄₄As₅₆H₂₄), in a periodic cell of 16.45 by 16.45 Å at 90° (2.71 nm²) that is 22.5 Å high.", "dft": "Plane-wave PAW DFT in our DFT code, with a cutoff of 510 eV (around which the plane waves fade out), the single k-point (0.25, 0.25), Gaussian smearing of 0.02 eV and a dipole correction. Each gas is one molecule in a box, at the same cutoff. Structures were converged on r²SCAN+rVV10's own forces, to 0.03 eV/Å unless a doubt says otherwise, by our optimiser, in which a learned potential only chooses the next point. Each energy is then a single point with a search for lower electronic states, magnetic ones included. The values in HSE06-D3(BJ), rev-vdW-DF2, RPBE and ωB97M-V are such single points on r²SCAN+rVV10's structures, and not those methods' own minima or saddles. RPBE has no dispersion term, so can put a state that dispersion binds, as it does a large adsorbed molecule, far too high.", "search": "Paths were searched with the potential PET-MAD (PET-MAD-S 1.6, learned from r²SCAN without spin), with D3(BJ) added. From 1 choice of reacting atoms it relaxed 240 poses with the bonds half made, tried to climb from 1 of them to saddles, and drove the bonds from 78 other starts, and found 4 paths, repeats included. One of the lowest paths was then tried in DFT. A path, or another reaction altogether, may exist.", "zero_point_terms": "They are harmonic, from the vibrations of 14 atoms at and around the reacting bonds, with all the others held. Each is for r²SCAN+rVV10's own states, and needn't suit a method whose value is between others.", "warnings": "The optimiser's points go through the program's interface for dynamics, which can warn of a trajectory's energy whenever the search jumps to an unrelated structure. A real change of electronic state at a given structure shows against its single point, and is then listed as a doubt."}, "known_errors": ["This sort of step hasn't been checked against measurements. Where 17 of our saddles' energies from the gas were set against experiments, mostly for small molecules on silicon and metals, r²SCAN+rVV10 was off by 0.38 eV on average (70% of their mean size), and too low in 16. On the same structures the error was 0.30 eV (55%) in rev-vdW-DF2, 0.28 eV (51%) in RPBE.", "In 94 random steps of this kind, a second search with two to four times the tries found a path more than 0.1 eV lower, or one with no barrier, in 6, where barriers averaged 1.0 eV. Six slower ones hadn't ended, and neither search can find a mechanism that wasn't among its routes.", "On our structures, mostly of non-metals, VASP's single points repeated 133 of r²SCAN+rVV10's barriers to 0.008 eV on average (1% of their mean size), and 159 reaction energies to 0.012 eV (1%). A finer k-mesh moved such values by under 0.01 eV on average (under 1%), and by 0.17 eV at most.", "Energies are electronic ones, extrapolated to no smearing, with no zero-point, thermal or entropy terms and no spin–orbit coupling. They hold for this slab and coverage, and the slab's size wasn't varied for this case."], "doubts": ["The two atoms are the first to leave a perfect layer, and leave a vacancy in it. So these values needn't be those that are measured as a whole layer desorbs."], "reacting_bonds": {"where_the_product's_search_began": "the two atoms leave together", "bonds_to_break": ["As4–Ga13", "As4–Ga14", "As6–Ga17", "As6–Ga16"]}, "outcome": "No path for this step was found, so the barrier is unknown. One search ended thus: “What was to leave only moved into another bond.” The product is the lowest that a separate search with the potential found, relaxed by DFT.", "values": [{"quantity": "barrier", "definition": "No path was found.", "eV": null}, {"quantity": "reaction energy", "definition": "The energy of the products apart less that of the surface before the step. It's negative where the step releases energy. The surface after is the lowest of 2 relaxed forms.", "eV": {"r²SCAN+rVV10": 3.56, "HSE06-D3(BJ)": 3.92, "rev-vdW-DF2": 3.02, "RPBE": 2.42, "ωB97M-V": 3.51}, "agreement": "The slab's 4 methods with dispersion agree on the sign, and span 0.90 eV, or 25% of r²SCAN+rVV10's value. RPBE, without dispersion, has the same sign as r²SCAN+rVV10.", "zero_point_term_to_add_eV": {"r²SCAN+rVV10": -0.04}}], "states": {"about": "All of these are r²SCAN+rVV10's, unless a key names another method. An atom's number is its place in the cell, and a bonded neighbour is any atom within about 1.3 times the sum of the covalent radii, which at a saddle can be a mere contact. Energies count from the surface before the step, with any arriving gas far away. Bader's charges are left out where their basins were doubtful, and on a slab with covalent bonds between like atoms, where their signs can mislead. Löwdin's are on another scale, and are too positive by the electrons that their orbitals miss, as their mean shows. A slab's gap and edges are those of the whole thin slab at its k-points, surface states and underside included, so they aren't the material's own. Those points omit Γ, so they can overstate even the slab's gap, and serve only to compare states. Where a molecule has no bound empty level, its LUMO is a state of its box. The dipole is the whole cell's, and is positive where its positive end is on top.", "in_order": [{"state": "the surface before the step", "is": "a minimum", "energy_eV": 0.0, "lengths_Å": {"As4–Ga13": 2.52, "As4–Ga14": 2.4, "As6–Ga17": 2.4, "As6–Ga16": 2.53}, "bonded_neighbours_Å": {"As4": "Ga14 2.40, Ga13 2.52, As6 2.52", "As6": "Ga17 2.40, Ga16 2.53, As4 2.52", "Ga13": "As30 2.44, As3 2.52, As4 2.52, As26 2.58", "Ga14": "As4 2.40, As31 2.44, As27 2.51", "Ga16": "As30 2.44, As5 2.52, As6 2.53, As34 2.58", "Ga17": "As6 2.40, As31 2.43, As35 2.50"}, "loewdin_charges_e": {"As4": -0.04, "As6": -0.04, "Ga13": 0.07, "Ga14": 0.23, "Ga16": 0.07, "Ga17": 0.22, "mean of all atoms": 0.03}, "gap_eV": {"r²SCAN+rVV10": 1.32, "HSE06-D3(BJ)": 1.74}, "band_edges_from_the_vacuum_eV": {"r²SCAN+rVV10": {"highest_filled": -5.37, "lowest_empty": -4.04}, "HSE06-D3(BJ)": {"highest_filled": -5.58, "lowest_empty": -3.84}}, "dipole_e_Å": -0.87}, {"state": "the surface after the step", "is": "a minimum", "bonded_neighbours_Å": {"Ga13": "As30 2.46, As3 2.52, As26 2.53, Ga14 2.61", "Ga14": "As31 2.53, As27 2.57, Ga13 2.61", "Ga16": "As30 2.46, As5 2.52, As34 2.53, Ga17 2.59", "Ga17": "As31 2.52, As35 2.55, Ga16 2.59"}, "loewdin_charges_e": {"Ga13": 0.02, "Ga14": 0.2, "Ga16": 0.02, "Ga17": 0.2, "mean of all atoms": 0.03}, "gap_eV": {"r²SCAN+rVV10": 1.21, "HSE06-D3(BJ)": 1.6}, "band_edges_from_the_vacuum_eV": {"r²SCAN+rVV10": {"highest_filled": -5.18, "lowest_empty": -3.97}, "HSE06-D3(BJ)": {"highest_filled": -5.36, "lowest_empty": -3.76}}, "dipole_e_Å": -0.64, "other_bonds_since_the_reactants": "Ga13–Ga14 and Ga16–Ga17 formed"}, {"state": "the leaving gas", "is": "a molecule of As₂", "bonded_neighbours_Å": {"As4": "As6 2.09", "As6": "As4 2.09"}, "loewdin_charges_e": {"As4": 0.06, "As6": 0.06, "mean of all atoms": 0.06}, "homo_lumo_gap_eV": {"r²SCAN+rVV10": 3.47, "HSE06-D3(BJ)": 4.04}}]}, "structures": {"about": "Positions in Å of the reacting groups and the atoms that hold them, with the vacuum along +z. The slab is periodic in its plane, so two bonded atoms may be printed a cell apart. The minima and saddles are r²SCAN+rVV10's.", "the surface before the step": "As3 4.29 6.96 15.34; As4 8.22 6.95 15.35; As5 4.29 9.47 15.36; As6 8.22 9.47 15.37; Ga13 6.26 6.39 13.88; Ga14 9.72 6.32 13.59; Ga16 6.26 10.05 13.88; Ga17 9.71 10.12 13.61; As26 6.24 4.11 12.68; As27 10.35 4.10 12.62; As30 6.26 8.22 12.26; As31 10.44 8.23 12.26; As34 6.24 12.33 12.68; As35 10.35 12.32 12.62", "the surface after the step": "As3 4.68 6.96 15.28; As5 4.69 9.48 15.30; Ga13 6.51 6.28 13.69; Ga14 9.11 6.20 13.50; Ga16 6.51 10.17 13.70; Ga17 9.10 10.25 13.51; As26 6.23 4.02 12.57; As27 10.32 4.10 12.65; As30 6.34 8.23 12.20; As31 10.27 8.24 12.54; As34 6.23 12.42 12.57; As35 10.32 12.32 12.65"}, "run_times": ["relaxations with the learned potential PET-MAD and D3(BJ) (124 atoms): 48 s on 8 vCPUs (AMD EPYC).", "search for the step's paths with the learned potential PET-MAD and D3(BJ), 2 runs (124 atoms): 3,465 to 3,553 s each on 16 vCPUs (AMD EPYC, Intel Xeon).", "r²SCAN+rVV10 relaxation in our DFT code, with the learned potential PET-MAD choosing the steps, 3 runs (122 to 124 atoms): 121 to 360 s each on 16 vCPUs (AMD EPYC).", "r²SCAN+rVV10 single point in our DFT code, with a search for lower electronic states, 4 runs (122 to 124 atoms): 250 to 582 s each on 16 vCPUs (AMD EPYC).", "r²SCAN+rVV10 search for saddles and their ends in our DFT code, with the learned potential PET-MAD choosing the steps, 2 runs (124 atoms): 5,114 to 10,430 s each on 16 vCPUs (AMD EPYC).", "search for the lowest product with the learned potential PET-MAD and D3(BJ) (124 atoms): 182 s on 16 vCPUs (AMD EPYC).", "r²SCAN+rVV10 relaxation of a molecule in our DFT code, with the learned potential PET-MAD choosing the steps (2 atoms): 23 s on 8 vCPUs (AMD EPYC).", "r²SCAN+rVV10 single point of a molecule in our DFT code, with a search for lower electronic states (2 atoms): 28 s on 8 vCPUs (AMD EPYC).", "rev-vdW-DF2 single point of a molecule in our DFT code, with a search for lower electronic states (2 atoms): 17 s on 8 vCPUs (AMD EPYC).", "RPBE single point of a molecule in our DFT code, with a search for lower electronic states (2 atoms): 13 s on 8 vCPUs (AMD EPYC).", "HSE06-D3(BJ) single point of a molecule in our DFT code, with a search for lower electronic states (2 atoms): 25 s on 8 vCPUs (AMD EPYC).", "ωB97M-V single point of a molecule in our DFT code, with a search for lower electronic states (2 atoms): 66 s on 8 vCPUs (AMD EPYC).", "rev-vdW-DF2 single point in our DFT code, with a search for lower electronic states, 2 runs (122 to 124 atoms): 161 to 201 s each on 16 vCPUs (AMD EPYC).", "RPBE single point in our DFT code, with a search for lower electronic states, 2 runs (122 to 124 atoms): 159 to 179 s each on 16 vCPUs (AMD EPYC).", "HSE06-D3(BJ) single point in our DFT code, with a search for lower electronic states, 2 runs (122 to 124 atoms): 38 s each on one H200.", "ωB97M-V single point in our DFT code, with a search for lower electronic states, 2 runs (122 to 124 atoms): 94 to 101 s each on one H200.", "r²SCAN+rVV10 force constants by finite differences in our DFT code, 2 runs (122 to 124 atoms): 2,097 to 2,352 s each on 16 vCPUs (AMD EPYC).", "r²SCAN+rVV10 force constants by finite differences in our DFT code (2 atoms): 35 s on 8 vCPUs (AMD EPYC)."]}